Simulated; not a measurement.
{"formula": "RbNaOs2O8", "space_group": "C2/m", "property": "refractive index and optical absorption", "method": {"name": "r²SCAN by independent particles, moved to HSE06's gap, without excitons, local fields, phonons or spin–orbit coupling", "program": "dft", "known_error": "We have no test on magnets, and in our tests on 54 other crystals with direct gaps over 1.2 eV, it missed the refractive index measured below the gap by 3% on average."}, "notes": ["Spin–orbit coupling, which is left out, may change the gap and this spectrum.", "The onsets share the error of HSE06's gap. In our one test on a magnet of a 4d or 5d metal HSE06's gap was about 2 eV wider than the measured one, and in 44 magnetic insulators of 3d metals it missed by 0.7 eV on average.", "The remaining notes are on the crystal's structure and ground state.", "The magnetic orders were compared without spin–orbit coupling, which is strong on Os, and can change which is lowest.", "r²SCAN can choose the wrong magnetic order, or give one to a crystal that really has none."], "caution": "Some of these results are doubtful; see the notes after them.", "values": {"refractive_index_at_long_wavelengths": 1.84, "electronic_permittivity": 3.39, "refractive_index_at_589_nm": 1.69, "refractive_index_at_589_nm_by_polarisation": {"at 40° from a": 1.54, "along b": 1.64, "at 39° from c": 1.89}, "birefringence_at_long_wavelengths": 0.036, "birefringence_at_589_nm": 0.346, "abbe_number": null, "onset_of_direct_absorption_at_1_per_μm_eV": 1.54, "onset_above_band_gap_eV": 0.0, "onset_of_direct_absorption_at_10_per_μm_eV": 2.54, "direct_absorption_at_589_nm_per_μm": 5.2, "efficiency_of_an_ideal_solar_cell_0.5_μm_thick_by_direct_absorption_percent": 21.6}, "structure": {"cell": {"a": 10.446, "b": 5.928, "c": 7.674, "beta": 90.45}, "sites": [["Rb", "2a", 0, 0, 0], ["Na", "2c", 0, 0, 0.5], ["Os", "4i", 0.33, 0, 0.2329], ["O", "4i", 0.1727, 0, 0.3051], ["O", "4i", 0.3199, 0, 0.006], ["O", "8j", 0.0838, 0.2653, 0.6965]], "relaxed_in": "r²SCAN", "starting_structure": "a calculated one from the Alexandria database"}, "ground_state": {"method": "r²SCAN", "program": "dft", "energy_above_hull_meV_per_atom": 47, "magnetic_order": "antiferromagnetic", "kind_of_order_is_decided_in_this_method": false}, "notes_on_the_results": {"notes": ["Every transition is moved up by 1.32 eV, which makes the least direct gap 1.54 eV, as in HSE06. That is also its band gap.", "The transition across r²SCAN's least direct gap is forbidden or nearly so: its Kane energy 2|p|²/m is under 0.01 eV. No transition at that point up to 3.0 eV higher has a mean Kane energy of 1 eV.", "Some polarisation reaches 1 per μm at 1.54 eV, and each has done so by 2.10 eV. But they don't all reach it at once until 2.51 eV.", "Up to 9 eV, the mean ε₂, smoothed by 0.1 eV, has 6 peaks, of which the lowest in energy and the most prominent are 1.0 at 1.7 eV, 0.71 at 3.9 eV, 5.2 at 5.5 eV and 4.0 at 7.7 eV.", "Light of 589 nm lies above the direct gap, so the index there is the real part of a complex one, which we haven't tested and which can change fast with the wavelength. The mean index rises by 0.2340 from 656 to 486 nm, for an Abbe number of 2.9, which doesn't count, since the crystal absorbs at or near those wavelengths.", "Sunlight (AM1.5G) offers 27.7 mA/cm² above the band gap of 1.54 eV, of which a film 500 nm thick on a mirror, with no reflection at its front, absorbs 19.1. With only the radiative loss of a perfect absorber with that gap, a film's efficiency would be 21.6%. That is as uncertain as the absorption near the edge.", "The shift exceeds the gap that it corrects, so the strength of the absorption near the edge is uncertain. Where that absorption is strong, the index is uncertain too, even at long wavelengths. In a magnet one shift for all transitions is crude, and those within an ion's own shell, which colour many such crystals, are missing. If p, d or f levels of Os form a band edge, spin–orbit coupling mixes them, which can brighten a weak or forbidden transition, though not one that parity forbids, and can shrink the spread between polarisations.", "HSE06 can hold up moments and open a false gap in a compound of a 4d or 5d metal that is really a metal, as many ruthenates and molybdates are.", "The remaining notes are on the crystal's structure and ground state.", "The crystal's relaxation began in space group P-3m1 with 12 atoms in the primitive cell, and didn't keep that symmetry.", "The magnetic order is undecided, since the lowest states are too close to rank with confidence.", "Without a U, the gap in r²SCAN of a compound with moments on an open d shell can be several times too narrow."]}, "run_times": {"this_property": ["HSE06 single point with band energies (24 atoms, 24 k-points, bands at 3 k-points, spin-polarised): 58 s on 16 vCPUs (Intel Xeon).", "r²SCAN single point with independent-particle optics (24 atoms, 144 k-points, 210 bands, k·p interpolation between the k-points, spin-polarised): 2.7 min on 16 vCPUs (Intel Xeon).", "r²SCAN single point with independent-particle optics (24 atoms, 144 k-points, 1 k-point for the optics, 49 empty bands, spin-polarised): 64 s on 16 vCPUs (Intel Xeon).", "Together these used 76 vCPU-minutes."]}}